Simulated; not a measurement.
{"formula": "TeSe", "space_group": "P1", "property": "point defect", "of": {"defect": "N on Se's site", "site": ["Se", "1a", 0.7339, 0.7725, 0.8357]}, "method": {"name": "r²SCAN+rVV10 supercell at one k-point, searched from several starting structures in PBEsol, corrected for its size, and set against HSE06's band edges", "program": "VASP 6.6.1, with our DFT code for the band edges and the permittivity, and pydefect 0.10.1 for the correction", "known_error": "Twenty-four acceptors' levels were 0.26 eV from measured ones on average, and mostly too deep; formation energies were 0.5 eV off for Schottky and Frenkel pairs, nearly all in halides, and a like calculation of neutral oxygen vacancies was 0.8 eV off."}, "notes": ["Charges from +3 to −1 were calculated, in a supercell of 48 atoms whose images lie 11.5 Å apart. There, at one mean-value k-point, away from Γ, VASP relaxed 18 defect structures with PBEsol, and then, with r²SCAN+rVV10, the best at each charge that the defect held. A relaxation stops, often at its first step in the second functional, once it is predicted to gain under 4 meV more in the first or 8 meV in the second, and that gain is counted. One that runs out of steps may have up to 50 meV left. The size correction (after Kumagai and Oba) uses a static permittivity of 19 to 31 by axis. Of three sites it is on the one that is lowest at a charge of −1, by 0.07 and 0.12 eV in PBEsol. Its other charges were started only there, and on another site its levels may differ.", "N₂ is taken as no richer than at 1000 K and 1 bar, and all else is at 0 K.", "The remaining notes are on the crystal's structure and ground state.", "Without spin–orbit coupling, a narrow gap in r²SCAN+rVV10 of a compound of Sb, Te, Hg or Tl can be too wide as well as too narrow.", "With spin–orbit coupling a gap in r²SCAN+rVV10 is usually too narrow, so it needn't be nearer the real one than the gap without."], "caution": "Some of these results are doubtful; see the notes after them.", "values": {"host_band_gap_eV": 1.02, "stable_charges": [1, 0, -1], "transition_levels": [{"charges": "+1/0", "above_valence_band_eV": 0.04, "below_conduction_band_eV": 0.98}, {"charges": "0/-1", "above_valence_band_eV": 0.3, "below_conduction_band_eV": 0.72}], "formation_energy_with_fermi_level_at_valence_band_top_eV": {"+3": 3.58, "+1": 3.56, "0": 3.6, "-1": 3.9}, "formation_energy_with_fermi_level_in_mid_gap_eV": 3.39, "growth_for_these_energies": {"favours_the_defect": "most", "chemical_potentials_from_elements_at_0_K_eV": {"N": -1.03, "Se": -0.01}, "in_equilibrium_with": ["N₂ gas at 1000 K and 1 bar", "solid Te₂Se from our own calculations", "solid TeSe₂ from the Materials Project"]}, "unpaired_electrons": {"+1": 0, "0": 1, "-1": 0}, "capture_of_a_carrier": {"charge_before": 0, "captures": "electron", "zero_phonon_line_eV": 0.72, "relaxation_energy_eV": 0.27, "mean_phonon_energy_meV": 28, "huang_rhys_factor": 9.6, "classical_barrier_to_nonradiative_capture_eV": 0.19, "emission_peak_if_radiative_eV": 0.45, "emission_width_at_300_K_eV": 0.29}}, "structure": {"cell": {"a": 4.314, "b": 4.361, "c": 10.986, "alpha": 89.07, "beta": 89.46, "gamma": 61.12}, "sites": [["Te", "1a", 0, 0, 0], ["Te", "1a", 0.0043, 0.9924, 0.5149], ["Te", "1a", 0.7362, 0.7229, 0.336], ["Se", "1a", 0.5047, 0.2229, 0.1666], ["Se", "1a", 0.504, 0.23, 0.6816], ["Se", "1a", 0.7339, 0.7725, 0.8357]], "relaxed_in": "r²SCAN+rVV10", "starting_structure": "a calculated one from the Materials Project"}, "ground_state": {"method": "r²SCAN+rVV10", "program": "our DFT code", "energy_above_hull_meV_per_atom": 2, "magnetic_order": "none"}, "notes_on_the_results": {"notes": ["Aligned by the mean electrostatic potential, HSE06's valence-band top lies 0.19 eV below r²SCAN+rVV10's, and its conduction-band bottom 0.20 eV above r²SCAN+rVV10's, whose gap is 0.63 eV with the supercell's settings. These values leave out spin–orbit coupling, which narrows the ground state's gap by 0.14 eV. Unless it is said below, a deep level stays put while those edges move, so its depth changes by that edge's shift.", "At a charge of −1, it has 1 Se at 1.81 Å and 1 Te at 2.06 Å, where Se had 1 Se at 2.42 Å and 1 Te at 2.60 Å, and lies 0.6 Å off the site. At a charge of 0, with one unpaired electron and 58% of the atoms' spin on one N and one Te, it has 1 Se at 1.79 Å and 1 Te at 2.01 Å, where Se had 1 Se at 2.42 Å and 1 Te at 2.60 Å, and lies 0.9 Å off the site. At a charge of +1, it has 2 Te at 1.99 Å, where Se had 1 Se at 2.42 Å and 1 Te at 2.60 Å (of which 1 Se is now 4.46 Å away), and lies 1.4 Å off the site, and one Te atom has moved 0.8 Å towards the defect's site.", "At a charge of +3 it or the atoms near it can rearrange, but the best such structure that was found misses being stable by 0.02 eV where it comes nearest: it has 2 Te at 1.95 to 1.98 Å, where Se had 1 Se at 2.42 Å and 1 Te at 2.60 Å (of which 1 Se is now 4.52 Å away), and lies 1.4 Å off the site, and one Te atom has moved 0.9 Å off its site.", "These energies put the crystal 2 meV per atom above its competing phases of other formulas, which is within the functional's error, so it is taken as level with them, which narrows the chemical potentials' range or fixes them.", "At a charge of 0 the defect can capture an electron from the conduction-band bottom, which frees 0.72 eV. The atoms then move, by 3.4 amu^½ Å in mass-weighted distance, and give 0.27 eV to phonons, so the emission peaks at 0.45 eV. Of that relaxation, 0.03 eV is the correction for the cell's size, mostly for the ions' polarisation beyond it. The motion and its forces are only those within the cell. By the forces that set off that motion, the phonons' mean energy is 28 meV, and so the Huang–Rhys factor is 9.6. That makes the band 0.20 eV wide at half its height in the cold, and 0.29 eV at 300 K. The two states' parabolas cross 0.19 eV up, which is the classical barrier to capture without light. Any error in HSE06's gap passes into these energies. Stiff modes rule the phonons' mean energy, so the Huang–Rhys factor is a lower bound. In our tests in GaN, this method's emission peaks were 0.15 to 0.9 eV too low.", "The level (+1/0) lies inside r²SCAN's own valence band, and would leave the gap if it moved with that edge to HSE06's. The level (+1/0) lies so near the valence-band top that the charge +1 may not be stable. Only the nearest neighbours are listed, so longer bonds may be left out."]}, "run_times": {"this_property": ["Our DFT code, r²SCAN single point, 2 runs (6 atoms): 10 s (50 k-points) and 26 s (252 k-points) on 4 vCPUs (Intel Xeon).", "Our DFT code, r²SCAN single point with band energies, 5 runs (6 atoms): from 14 s (140 k-points, bands at 15 k-points) to 56 s (140 k-points, bands at 370 k-points) on 4 vCPUs, summing to 2.3 min.", "Our DFT code, r²SCAN single point with band energies (6 atoms, 140 k-points, bands at 15 k-points): 5 s on 16 vCPUs (AMD EPYC).", "Our DFT code, HSE06 single point with band energies (6 atoms, 96 k-points, bands at 7 k-points): 4.0 min on 16 vCPUs (AMD EPYC).", "Our DFT code, r²SCAN DFPT Γ-point phonons, permittivity and Born charges with their ground state (6 atoms, 252 k-points, further k-points of its own for the field's response): 3.2 min on 16 vCPUs (AMD EPYC).", "pydefect, finite-size charge corrections, 20 runs: 2 to 3 s each on 4 vCPUs (AMD EPYC), summing to 47 s.", "Its runs, timed or not, include those on the perfect crystal, and any on an element, but not those behind its hull of competing phases."]}}